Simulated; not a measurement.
{"subject": "cubic BN with O on 6.25% of the N sites (5.3×10²¹ cm⁻³)", "series": ["Dopants on 6.25% of the N sites of cubic BN (5.3×10²¹ cm⁻³)", "O on N in cubic BN"], "host": {"name": "cubic BN", "space_group": "F-43m", "conventional_vectors_ang": {"a": [3.61, 0.0, 0.0], "b": [0.0, 3.61, 0.0], "c": [0.0, 0.0, 3.61]}, "about": "Its lattice was relaxed beforehand in our DFT code, with r²SCAN.", "conduction_edge_at": "X", "valence_edge_at": "Γ"}, "cell": {"about": "One neutral dopant in a periodic cell with the undoped lattice, so the dopants form an ordered array, all of them substitutional, with no pairs, clusters or compensating defects. It doesn't show whether so much can be dissolved, or how much of it would be active in a real sample. In particular, one neutral dopant can't form a negative DX centre by taking another's electron.", "formula": "B16N15O", "nearest_dopants_apart_ang": 6.3, "vectors_ang": [[-3.61, 3.61, 3.61], [3.61, -3.61, 3.61], [3.61, 3.61, -3.61]]}, "structure": {"method": "r²SCAN in VASP 6.6.1 (our patched build), on a k-mesh of 4×4×4, shifted off Γ, with our own optimiser. PBEsol first relaxed 6 starts with no symmetry in a cell of 64 atoms: the dopant on its site, with its neighbours moved out or in, with a bond broken in either of two ways, and shaken. r²SCAN then relaxed the lowest few there, each with the symmetry that it nearly had, and the best once more with no symmetry and a bond stretched. The lowest, and up to three others that might be lower at this concentration, were then relaxed in this cell. A form with less symmetry is taken only if it's lower by about 0.03 eV. In r²SCAN, a dopant whose valence differs from the replaced atom's began with a moment, and unless one is given lost it, or was lower without it. A hybrid's own relaxation, which wasn't run, might trap a carrier that this leaves free. On a k-mesh of 6×6×6, shifted off Γ, the best form's forces were large, so it was relaxed again there.", "site": "N site, beside 4 B", "point_group": "-43m", "keeps_the_site's_symmetry": true, "dopant's_move_ang": 0.0, "bonds_ang": ["B 1.670", "B 1.670", "B 1.670", "B 1.670"], "the_replaced_atom's_bonds_ang": ["B 1.563", "B 1.563", "B 1.563", "B 1.563"], "atoms_near_the_dopant_ang": ["O 0.000 0.000 0.000", "B -0.964 0.964 0.964", "B -0.964 -0.964 -0.964", "B 0.964 0.964 -0.964", "B 0.964 -0.964 0.964", "N 0.004 -1.803 1.803", "N 0.004 1.803 -1.803", "N -1.803 0.004 1.803", "N 1.804 1.803 -0.004", "N 1.804 -0.004 1.803", "N -1.803 1.803 0.004", "N -0.004 1.803 1.803", "N -1.803 -0.004 -1.803", "N -1.803 -1.803 -0.004", "N -0.004 -1.803 -1.803", "N 1.803 0.004 -1.803", "N 1.803 -1.803 0.004", "B -0.902 -0.902 2.703", "B 2.703 0.902 0.902", "B -0.902 2.703 -0.902", "B 0.902 -2.703 -0.902", "B 0.902 2.703 0.902", "B 0.902 0.902 2.703", "B 0.902 -0.902 -2.703", "B -0.902 -2.703 0.902", "B 2.703 -0.902 -0.902", "B -0.902 0.902 -2.703", "B -2.703 0.902 -0.902", "B -2.703 -0.902 0.902"]}, "lattice_strain": {"method": "r²SCAN in VASP 6.6.1 (our patched build): the doped cell's stress, less the undoped cell's and corrected for the plane waves' cutoff and the forces left on its atoms, over the host's stiffness. This is the strain that would free the cell, to first order, averaged over the dopant's orientations. It includes the free carriers' own effect. The bands below are at the undoped lattice, and the gap's further change is the undoped host's under this strain, in r²SCAN.", "known_error": "Against measured lattices, for 17 dopants in Si, Ge, diamond, GaAs, GaSb and two oxides, the median error in the strain over the dopants' density was 0.25 Å³, or 9%, with every sign right, which passed our check. In those oxides, Nb's in SrTiO₃ was 1% too large, and Sn's in In₂O₃ 37% too small. It has no layered host.", "mean_linear_strain_percent": 0.222, "linear_strain_over_the_dopants'_density_ang3": 0.42, "gap's_further_change_eV": -0.009}, "bands": {"method": "Each method is a self-consistent run in VASP 6.6.1 (our patched build) on the structure above, with a Gaussian smearing of 0.08 eV and no spin–orbit coupling. Our own script unfolds its orbitals by projecting them on the host's Bloch states. A doped cell's band edge is where most of the weight of the host's edge state has gone, so the dopant's own states may lie in the gap beyond it. Where the dopant splits degenerate states, an edge or valley is the mean of those that fold onto one k-point of the cell. Changes are from the same cell with no dopant, and an edge's own shift is against the mean potential at the cores of the host's atoms beyond the dopant's neighbours. A share on an atom is that of the weight within all the atoms' spheres. Carriers count as free where over half of their orbital (or 35%, if that gives a whole number of them) lies on the host's few states nearest the edge, or nearly all on its nearest dozen, and the edge itself holds some. Two filled orbitals that share one such state evenly count as one. The plane waves reach 430 eV, with the PAW files B_GW, N_GW and O_GW. The undoped host's Fermi surface for that many carriers comes from fine k-meshes of its primitive cell, in the same method, at 0 K, and gives the rigid bands' values. The unfolded band's shift and slope at 2 pairs of k-points then give the values with the dopant, and those with the same carriers in a uniform background in its place. Those points lie away from the array's Bragg planes, on HSE06's surface for the nearest of 0.5, 1, 2 or 3 carriers in the cell. An ordered array also slows an orbital just by mixing in the host's states that it folds nearby, as a random alloy wouldn't. So the slope is divided by that which the same mixture of up to 14 of the nearest would have in the rigid bands. The Fermi level and the edges keep the array's repulsion between those states, except among nearly level ones, whose mean is taken. The optical mass is ne²/ε₀ωp², with ωp unscreened, so a measured plasma edge lies lower by about √ε∞. It has no enhancement by phonons. None of these functionals has the carriers' dynamical screening, which narrows a real doped crystal's gap, and only the hybrid has part of their exchange. The array folds host states near the conduction edge onto each other, and the dopant's self-consistent potential mixes them. The scattering potential is the root-mean-square matrix element between those that first become nearly level, about 0.00 eV from the edge and 1.74 Å⁻¹ apart, times the cell's volume. Where a second band is nearly level at the same wavevector, the mean includes the element with it too, which may be zero by symmetry. In the Born approximation the rate of scattering between them goes as its square. It isn't a mobility, and says nothing of scattering between other states. It's left out where the dopant mixes them strongly with further levels.", "known_error": "The masses missed our check against measured plasma energies: for 10 pairs of host and dopant, HSE06's median error was 32%, and the meta-GGAs' 19 to 34%. In HSE06, Mo in In₂O₃ got no mass, and counts as a miss. P in Ge was within 1%, Sn in In₂O₃ about 10% too light, C in GaAs 45% too heavy, and Nb in SrTiO₃ 65% too light. Two labs' masses for Al in ZnO themselves differ by a factor of 1.8. The rise of the absorption edge, or of the Fermi level over the valence edge, missed our check: for 10 donors in oxides and GaN, HSE06's was always above the measured one, by a median of 0.24 eV, or 82%, and the meta-GGAs' by 0.23 to 0.29 eV. It had the right order in 39 of the 41 pairs of one lab's samples that differ by over 0.05 eV. The gap's narrowing by carriers missed our check: for Si in β-Ga₂O₃ and Zn in GaAs, HSE06 gave only about 12% of that inferred from measurements, and the meta-GGAs about 5%. In our tests on F in ZnO and Al in Si, a cutoff of 620 eV with finer grids moved the meta-GGAs' change of gap, Fermi level and mass by at most 1%. For Al in 54 atoms of Si, a finer k-mesh moved HSE06's by 3%, 1% and under 1%. The array's shape matters. For 147 dopants in two shapes of cell, scaled to one concentration, r²SCAN's change of gap differed by a median of 0.012 eV (28% of it), and for one in ten by over 0.04 eV, or more than its own size. Between two shapes of cell, for 120 donors and acceptors in r²SCAN, the dopant's effect on the Fermi level differed by a median of 0.006 eV (2% of its depth), and for one in ten by over 0.04 eV (9%). Its effect on the mass differed by under 4% of the mass for nine in ten.", "HSE06, a screened hybrid": {"k_mesh": "3×3×3, through Γ", "spin": "It was run without spin.", "outcome": "Each dopant gives 1 free electron to the host's conduction band, or 5.3×10²¹ cm⁻³.", "undoped_gap_eV": 5.787, "gap_change_eV": -0.082, "conduction_edge": {"shift_eV": -0.32, "weight_kept_percent": 98, "on_the_dopant_percent": 3.3, "split_between": [{"shift_eV": -1.376, "weight_percent": 31}, {"shift_eV": 0.181, "weight_percent": 66}]}, "valence_edge": {"shift_eV": -0.238, "weight_kept_percent": 98, "on_the_dopant_percent": 3.7}, "free_electrons": {"undoped_in_a_uniform_background": {"gap_change_eV": -0.188, "optical_mass_in_electron_masses": 0.452, "unscreened_plasma_energy_eV": 4.03}, "undoped_with_rigid_bands": {"optical_mass_in_electron_masses": 0.467, "unscreened_plasma_energy_eV": 3.96, "states_at_the_fermi_level_per_eV_cm3": 7.8e+21}}, "band_at_the_fermi_surface": {"slope_over_the_undoped_band's": 1.05, "at_each_pair_of_k_points": [1.06, 1.05], "with_only_the_seven_nearest_put_down_to_the_array": 1.04, "with_the_array's_own_slowing": 1.04, "weight_kept_percent": 66, "on_the_dopant_percent": 9.5, "mostly_in_its_shell": "s", "on_the_replaced_atom_when_undoped_percent": 2.2}, "scattering_potential_for_electrons_eV_ang3": 97.0, "notes": ["It's given no Fermi level with the dopant, for the reason in another method's note.", "The mass with the dopant is rough, and may change much with the cell, since the band keeps only 66% of its weight at the sampled k-points."]}, "r²SCAN, a meta-GGA": {"k_mesh": "6×6×6, shifted off Γ", "spin": "It was run without spin.", "outcome": "Each dopant gives 1 free electron to the host's conduction band, or 5.3×10²¹ cm⁻³.", "undoped_gap_eV": 4.99, "gap_change_eV": 0.052, "conduction_edge": {"shift_eV": -0.185, "weight_kept_percent": 98, "on_the_dopant_percent": 3.2, "split_between": [{"shift_eV": -1.043, "weight_percent": 31}, {"shift_eV": 0.222, "weight_percent": 66}]}, "valence_edge": {"shift_eV": -0.237, "weight_kept_percent": 98, "on_the_dopant_percent": 3.8}, "free_electrons": {"undoped_in_a_uniform_background": {"gap_change_eV": -0.047, "optical_mass_in_electron_masses": 0.478, "unscreened_plasma_energy_eV": 3.92}, "undoped_with_rigid_bands": {"optical_mass_in_electron_masses": 0.48, "unscreened_plasma_energy_eV": 3.91, "states_at_the_fermi_level_per_eV_cm3": 8e+21}, "rigid_bands'_change_with_spin_orbit_coupling": {"fermi_level's_depth_eV": 0.0, "optical_mass_percent": 0}}, "band_at_the_fermi_surface": {"slope_over_the_undoped_band's": 0.99, "at_each_pair_of_k_points": [1.0, 0.99], "with_only_the_seven_nearest_put_down_to_the_array": 0.98, "with_the_array's_own_slowing": 0.97, "weight_kept_percent": 69, "on_the_dopant_percent": 9.1, "mostly_in_its_shell": "s", "on_the_replaced_atom_when_undoped_percent": 2.2}, "scattering_potential_for_electrons_eV_ang3": 79.0, "notes": ["The dopant's effect on the Fermi level's depth is uncertain. Against the uniform background it's -0.37 eV by the sampled k-points, but -0.23 eV by the two cells' own k-meshes, of a depth of 0.77 eV.", "The mass with the dopant is rough, and may change much with the cell, since the band keeps only 69% of its weight at the sampled k-points."]}, "TASK, a meta-GGA made for band gaps": {"k_mesh": "6×6×6, shifted off Γ", "spin": "It was run without spin.", "outcome": "Each dopant gives 1 free electron to the host's conduction band, or 5.3×10²¹ cm⁻³.", "undoped_gap_eV": 5.445, "gap_change_eV": 0.026, "conduction_edge": {"shift_eV": -0.227, "weight_kept_percent": 98, "on_the_dopant_percent": 3.1, "split_between": [{"shift_eV": -1.133, "weight_percent": 32}, {"shift_eV": 0.207, "weight_percent": 66}]}, "valence_edge": {"shift_eV": -0.253, "weight_kept_percent": 97, "on_the_dopant_percent": 3.7}, "free_electrons": {"undoped_in_a_uniform_background": {"gap_change_eV": -0.117, "optical_mass_in_electron_masses": 0.45, "unscreened_plasma_energy_eV": 4.04}, "undoped_with_rigid_bands": {"optical_mass_in_electron_masses": 0.456, "unscreened_plasma_energy_eV": 4.01, "states_at_the_fermi_level_per_eV_cm3": 7.5e+21}}, "band_at_the_fermi_surface": {"slope_over_the_undoped_band's": 1.01, "at_each_pair_of_k_points": [1.01, 1.0], "with_only_the_seven_nearest_put_down_to_the_array": 1.0, "with_the_array's_own_slowing": 1.0, "weight_kept_percent": 70, "on_the_dopant_percent": 8.5, "mostly_in_its_shell": "s", "on_the_replaced_atom_when_undoped_percent": 2.1}, "scattering_potential_for_electrons_eV_ang3": 83.0, "notes": ["The dopant's effect on the Fermi level's depth is uncertain. Against the uniform background it's -0.36 eV by the sampled k-points, but -0.22 eV by the two cells' own k-meshes, of a depth of 0.85 eV.", "The mass with the dopant is rough, and may change much with the cell, since the band keeps only 70% of its weight at the sampled k-points."]}, "LAK, a meta-GGA made for gaps and bonding": {"k_mesh": "6×6×6, shifted off Γ", "spin": "It was run without spin.", "outcome": "Each dopant gives 1 free electron to the host's conduction band, or 5.3×10²¹ cm⁻³.", "undoped_gap_eV": 5.528, "gap_change_eV": 0.004, "conduction_edge": {"shift_eV": -0.229, "weight_kept_percent": 98, "on_the_dopant_percent": 3.2, "split_between": [{"shift_eV": -1.173, "weight_percent": 31}, {"shift_eV": 0.216, "weight_percent": 66}]}, "valence_edge": {"shift_eV": -0.233, "weight_kept_percent": 98, "on_the_dopant_percent": 3.8}, "free_electrons": {"undoped_in_a_uniform_background": {"gap_change_eV": -0.099, "optical_mass_in_electron_masses": 0.481, "unscreened_plasma_energy_eV": 3.9}, "undoped_with_rigid_bands": {"optical_mass_in_electron_masses": 0.487, "unscreened_plasma_energy_eV": 3.88, "states_at_the_fermi_level_per_eV_cm3": 8.2e+21}}, "band_at_the_fermi_surface": {"slope_over_the_undoped_band's": 1.01, "at_each_pair_of_k_points": [1.02, 1.0], "with_only_the_seven_nearest_put_down_to_the_array": 0.99, "with_the_array's_own_slowing": 0.98, "weight_kept_percent": 66, "on_the_dopant_percent": 9.3, "mostly_in_its_shell": "s", "on_the_replaced_atom_when_undoped_percent": 2.0}, "scattering_potential_for_electrons_eV_ang3": 86.0, "notes": ["It's given no Fermi level with the dopant, since the sampled k-points put it 0.68 eV into the band, but the cell's own k-mesh 0.94 eV.", "The mass with the dopant is rough, and may change much with the cell, since the band keeps only 66% of its weight at the sampled k-points."]}}, "run_times": ["PBEsol relaxation of a doped cell in VASP, 6 runs (64 atoms): 121 to 256 s each on 8 vCPUs (AMD EPYC, Intel Xeon).", "r²SCAN relaxation of a doped cell in VASP, 3 runs (32 to 64 atoms): 95 to 177 s each on 8 vCPUs (AMD EPYC, Intel Xeon).", "r²SCAN relaxation of a doped cell in VASP (64 atoms): 1,395 s on 32 vCPUs (AMD EPYC).", "r²SCAN bands of the doped cell in VASP, 2 runs (32 atoms): 102 to 144 s each on 8 vCPUs (AMD EPYC, Intel Xeon).", "r²SCAN stress of the doped cell in VASP, 2 runs (32 atoms): 142 to 175 s each on 8 vCPUs (AMD EPYC, Intel Xeon).", "r²SCAN stress of the undoped cell in VASP (32 atoms): 219 s on 8 vCPUs (AMD EPYC).", "r²SCAN bands of the undoped cell in VASP (32 atoms): 107 s on 8 vCPUs (Intel Xeon).", "r²SCAN bands of the undoped cell with carriers in a uniform background in VASP (32 atoms): 138 s on 8 vCPUs (AMD EPYC).", "TASK bands of the doped cell in VASP (32 atoms): 147 s on 8 vCPUs (AMD EPYC).", "TASK bands of the undoped cell in VASP (32 atoms): 107 s on 8 vCPUs (Intel Xeon).", "TASK bands of the undoped cell with carriers in a uniform background in VASP (32 atoms): 108 s on 8 vCPUs (Intel Xeon).", "LAK bands of the doped cell in VASP (32 atoms): 168 s on 8 vCPUs (AMD EPYC).", "LAK bands of the undoped cell in VASP (32 atoms): 92 s on 8 vCPUs (Intel Xeon).", "LAK bands of the undoped cell with carriers in a uniform background in VASP (32 atoms): 123 s on 8 vCPUs (AMD EPYC).", "HSE06 bands of the doped cell in VASP (32 atoms): 324 s on 16 vCPUs (AMD EPYC).", "HSE06 bands of the undoped cell in VASP (32 atoms): 247 s on 16 vCPUs (Intel Xeon).", "HSE06 bands of the undoped cell with carriers in a uniform background in VASP (32 atoms): 372 s on 16 vCPUs (AMD EPYC)."]}